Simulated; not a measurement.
{"formula": "Er2CdS4", "space_group": "Fd-3m", "property": "the band gap in LAK, TASK, mTASK or HLE17, semilocal stand-ins for a hybrid", "method": {"name": "a meta-GGA made for gaps, starting from the crystal as relaxed in r²SCAN", "program": "VASP 6.6.1", "settings": {"functional": "mTASK"}, "run_in": "mTASK", "in_general": "Each meta-GGA is self-consistent on the ground state's structure and magnetic order, without spin–orbit coupling. In our tests against measured gaps, mean errors for s–p semiconductors and wide-gap insulators were: TASK +0.1 and −0.5 eV, mTASK +0.4 and +0.5, LAK −0.2 and −2.4, HLE17 −0.3 and −1.7, and r²SCAN −0.6 and −2.5. All were low for oxides with empty d shells, and TASK averaged −0.7 in oxides and fluorides. VASP gives the levels, and our own scripts find the band edges. Any check in GPAW calls Libxc through a wrapper of our own for LAK and HLE17, and makes some of its PAW files afresh.", "caveats": ["Our PAW files hold the 4f electrons of Er in the core, as those of a trivalent ion, so its 4f moments and levels are left out unless a method treats that shell by name."]}, "values": {"band_gap_in_mTASK_in_eV": 2.55, "excess_of_the_least_direct_gap_over_the_band_gap_in_mTASK_in_eV": 0}, "structure": {"origin_choice": 2, "cell": {"a": 11.155}, "sites": [["Er", "16c", 0, 0, 0], ["Cd", "8b", 0.375, 0.375, 0.375], ["S", "32e", 0.2425, 0.2425, 0.2425]], "relaxed_in": "r²SCAN", "starting_structure": "a measured one from the Crystallography Open Database"}, "notes_on_the_results": {"notes": ["Band gap in mTASK, by VASP, on the structure that r²SCAN gave: 2.55 eV, direct, at Γ.", "Band gap in r²SCAN itself, by our DFT code in the ground state: 1.58 eV, direct, at Γ."]}, "run_times": {"this_calculation": ["VASP, mTASK ground state and band-edge search (14 atoms, 3×3×3 k-mesh): 4.3 min on 16 vCPUs (AMD EPYC)."]}}